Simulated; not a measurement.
{"formula": "SrY2CrN4", "space_group": "Cmcm", "property": "orbital make-up of the electronic states", "method": {"name": "r²SCAN, with Löwdin's projections of the states", "program": "our DFT code", "known_error": "In our tests on 61 crystals, our DFT code and VASP agreed within 0.05 eV on a centre and 1 point on a share nine times in ten, but another choice of orbitals often changes a share by 10 to 60% of itself, and typically moves a centre by 0.1 eV, or by 0.3 for an early metal's d and 0.7 for a metal's p."}, "notes": ["Our DFT code projects the states on free atoms' orbitals, made orthogonal by Löwdin's method, and our own script averages over energy, so counts and shares are approximate.", "A shell's centre is the mean energy of the middle 80% of its filled states, over all its element's atoms, and its marks are the means around their 10% and 90% points. Its count includes its share of the bonds, so a formally empty shell has one too.", "What a shell has below the lowest energy that is counted, as in the 2s bands of N, O and F, is left out, so its count can be short.", "Energies are from the Fermi level, and states are counted down to −12 eV. A shell may have gaps between its marks, so its centre is a mean and needn't be a level. Weight in a distant band can pull a mark far out, and the centre too.", "Densities of states are of both spins, and are converged to about 5%, except beside narrow peaks and in dips. Those at the Fermi level are averaged over about 0.1 eV, so beside a steep edge they take in its tail.", "The rest of the states lies in shells that aren't named, such as most elements' outer s, or in no orbital, as between the atoms. Most metals' empty p shells aren't projected on, so their neighbours' counts and shares take in part of that weight.", "The empty d shell of Sr is projected on for the shares, and not for the counts.", "The d shells of Sr and Y are wide enough to take in part of the neighbours' states, so their weight in the filled states and at the Fermi level can be too high.", "The remaining notes are on the crystal's structure and ground state.", "r²SCAN can give a metal moments that are too large, or that the real one lacks, and can choose the wrong order."], "caution": "The crystal's structure or ground state is in some doubt; see the notes after the results.", "values": {"filled_shells": {"Y 4d": {"electrons_per_atom": 1.5, "centre_eV": -3.13, "lower_mark_eV": -4.8, "upper_mark_eV": -1.5}, "Cr 3d": {"electrons_per_atom": 4.3, "centre_eV": -3.55, "lower_mark_eV": -5.1, "upper_mark_eV": -0.4}, "N 2p": {"electrons_per_atom": 4.2, "centre_eV": -3.33, "lower_mark_eV": -4.9, "upper_mark_eV": -1.8}}, "states_at_the_fermi_level_per_eV_per_atom": 0.19, "mean_states_per_eV_per_atom_in_ranges_from_the_fermi_level": {"−1.5 to 0 eV": 0.17, "−0.3 to 0 eV": 0.25, "0 to 0.3 eV": 0.12, "0 to 1.5 eV": 0.28}, "shares_at_the_fermi_level_percent": {"Cr 3d": 48, "N 2p": 34, "Y 4d": 10, "Sr 4d": 4, "the rest": 4}, "states_at_the_fermi_level_per_eV_per_atom_of_its_element": {"Sr 4d": 0.061, "Y 4d": 0.075, "Cr 3d": 0.73, "N 2p": 0.13}}, "structure": {"cell": {"a": 3.423, "b": 11.831, "c": 11.672}, "sites": [["Sr", "4c", 0, 0.0956, 0.25], ["Y", "8f", 0, 0.3698, 0.0407], ["Cr", "4c", 0, 0.8271, 0.25], ["N", "4a", 0, 0, 0], ["N", "4c", 0, 0.4061, 0.25], ["N", "8f", 0, 0.2592, 0.6235]], "relaxed_in": "r²SCAN", "starting_structure": "a calculated one from the Alexandria database"}, "ground_state": {"method": "r²SCAN", "program": "our DFT code", "energy_above_hull_meV_per_atom": 102, "magnetic_order": "antiferromagnetic", "kind_of_order_is_decided_in_this_method": false}, "notes_on_the_results": {"notes": ["Within 1.5 eV of the Fermi level the density of states, per eV and atom and averaged over about 0.1 eV, is highest (0.64) at +1.40 eV. Within 1.5 eV of the Fermi level it is lowest (0.019) at −1.35 eV.", "The remaining notes are on the crystal's structure and ground state.", "The magnetic order is undecided, since the lowest states are too close to rank with confidence.", "The ground state's bands, in r²SCAN, touch or overlap only slightly, and that functional can close a real gap."]}, "run_times": {"this_property": ["Our DFT code, r²SCAN single point with density of states, 2 runs (32 atoms, 90 k-points, 684-point k-mesh for the density of states, spin-polarised): 3.9 to 4.3 min each on 16 vCPUs (AMD EPYC).", "Of these, the runs added for the analysis of the shells (methods run: r²SCAN) used 69 vCPU-minutes.", "Of these, the runs added for the analysis of the Fermi level (methods run: r²SCAN) used 62 vCPU-minutes.", "A calculation may also rest on runs that weren't added for it."]}}